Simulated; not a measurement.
{"formula": "YMgRh4Sb2", "space_group": "R-3m", "property": "Bader charges", "method": {"name": "r²SCAN, with Bader's analysis of the density", "program": "our DFT code", "known_error": "In our tests on over 100 crystals, our DFT code's and VASP's mean charges of an element differed by 0.01 e in the median, and by about 0.3 e at most, in perchlorates, where our DFT code's match a calculation with all the electrons."}, "notes": ["Sites are numbered by element in the order of the structure's list, and are given only where an element's atoms differ by 0.05 e or more.", "A Bader charge is not an oxidation state: in a salt it's usually smaller, and in an alloy it also counts how the atoms share the space.", "Our own script averages the atoms' charges, and gives any maximum of the density on a bond between two like atoms of a non-metal or metalloid to those atoms.", "Electrons between the atoms, as in an electride, count as an atom's unless the density has a maximum there.", "The values leave out spin–orbit coupling."], "values": {"mean_charges_e": {"Y": 1.74, "Mg": 1.61, "Rh": -0.94, "Sb": 0.2}, "charges_of_unlike_sites_e": {"Rh1": -0.79, "Rh2": -1.08}, "mean_basin_volumes_Å3": {"Y": 14.9, "Mg": 4.9, "Rh": 20.1, "Sb": 19.7}}, "structure": {"cell": {"a": 4.442, "c": 24.512}, "sites": [["Y", "3a", 0, 0, 0], ["Mg", "3b", 0, 0, 0.5], ["Rh", "6c", 0, 0, 0.1312], ["Rh", "6c", 0, 0, 0.3983], ["Sb", "6c", 0, 0, 0.245]], "relaxed_in": "r²SCAN", "starting_structure": "a calculated one from the Alexandria database"}, "ground_state": {"method": "r²SCAN", "program": "our DFT code", "energy_above_hull_meV_per_atom": 77, "magnetic_order": "none"}, "run_times": {"this_property": ["Our DFT code, r²SCAN single point with Bader charges (8 atoms, 722 k-points): 23 s on 4 vCPUs (AMD EPYC)."]}}